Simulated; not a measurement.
{"formula": "RbBe2CrF8", "space_group": "R-3", "property": "magnetic ground state among collinear orders", "method": {"name": "r²SCAN+U (U = 1 eV on Cr)", "program": "dft", "known_error": "On oxides and halides with a U in our tests, it told rightly whether a magnet has a net moment or is an antiferromagnet in 158 of 184, missed measured ordered moments by 0.3 μB on average, and gave an order to 10 of 11 that really have none. Its competing phases and elements may have used any of our builds. Put on one zero, their energies agreed within 0.13 meV per atom in nine of ten, but about one magnetic run in fifty ended in another state."}, "notes": ["The moments are spins alone, and a site's is that within a sphere whose radius is about 0.4 of its atom's shortest bond.", "In our tests on five chlorides and bromides, the gap in r²SCAN with a U was up to 1.5 eV too narrow. We have tested no fluoride, whose gap may be several eV too narrow."], "caution": "Some of these results are doubtful; see the notes after them.", "structure": {"cell": {"a": 4.778, "c": 24.465}, "sites": [["Rb", "3a", 0, 0, 0], ["Be", "6c", 0, 0, 0.236], ["Cr", "3b", 0, 0, 0.5], ["F", "6c", 0, 0, 0.2966], ["F", "18f", 0.0099, 0.3782, 0.8795]], "relaxed_in": "r²SCAN+U (U = 1 eV on Cr)", "starting_structure": "a calculated one from the Alexandria database"}, "values": {"magnetic_order": "ferromagnetic", "kind_of_order_is_decided_in_this_method": false, "net_moment_μB_per_formula_unit": 3.0, "magnetisation_T": 0.22, "site_moments_μB": {"Cr": 2.42}, "list_of_orders": [{"order": "parallel spins", "energy_meV_per_magnetic_atom": 0}, {"order": "spins opposed in none of the Cr–Cr pairs at 4.78 Å and all at 8.61 Å", "energy_meV_per_magnetic_atom": 0.0}, {"order": "spins opposed in 2/3 of the Cr–Cr pairs at 4.78 Å and 2/3 at 8.61 Å", "energy_meV_per_magnetic_atom": 0.3}, {"order": "spins opposed in 2/3 of the Cr–Cr pairs at 4.78 Å and 1/3 at 8.61 Å", "energy_meV_per_magnetic_atom": 0.3}]}, "ground_state": {"method": "r²SCAN+U", "program": "dft", "energy_above_hull_meV_per_atom": 6}, "notes_on_the_results": {"notes": ["By their coarse meshes of k-points, the list's energies can be several meV off.", "The lowest orders that were compared lie within 1 meV per magnetic atom of each other, so in this method the crystal would order only below about 10 K, if at all, unless other pairs of spins couple more strongly.", "The magnetic order is undecided, since the lowest states are too close to rank with confidence. One of them has opposed spins and no net moment, and the values are for another.", "This is the lowest state found from five collinear starts. The list's distances and energies, per Cr, are from rougher runs with fewer k-points, on the structure relaxed from parallel spins. With the full k-points, and relaxed only where that promised a gain, the best other state lies within 0.1 meV per Cr of it. The list leaves out the state without moments, which lies at +3616."]}}